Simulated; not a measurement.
{"formula": "Mg2Mn3CrS8", "space_group": "C2/m", "property": "band gap", "method": {"name": "HSE06, without phonons or spin–orbit coupling", "program": "dft", "known_error": "In our tests HSE06 left no gap in two magnets that are measured to have one of about 1 eV or more."}, "notes": ["The calculation keeps the crystal's symmetry, so it could miss a gap that needs orbitals or charges to order, or atoms to pair.", "The remaining notes are on the crystal's structure and ground state.", "Without a U, r²SCAN can turn an insulating sulfide or selenide with moments into a metal, as r²SCAN did GaV₄S₈ in our tests, though most such metals had no gap in HSE06 either.", "r²SCAN can give a metal moments that are too large, or that the real one lacks, and can choose the wrong order."], "caution": "The crystal's structure or ground state is in some doubt; see the notes after the results.", "values": {"band_gap_eV": 0.0}, "structure": {"cell": {"a": 12.225, "b": 7.404, "c": 7.426, "beta": 127.06}, "sites": [["Mg", "4i", 0.3752, 0, 0.1251], ["Mn", "2a", 0, 0, 0], ["Mn", "4f", 0.25, 0.25, 0.5], ["Cr", "2c", 0, 0, 0.5], ["S", "4i", 0.2388, 0, 0.2609], ["S", "4i", 0.2463, 0, 0.7179], ["S", "8j", 0.0078, 0.2217, 0.2663]], "relaxed_in": "r²SCAN", "starting_structure": "a calculated one from the Materials Project"}, "ground_state": {"method": "r²SCAN", "program": "dft", "energy_above_hull_meV_per_atom": 56, "band_gap_eV": 0.0, "magnetic_order": "ferrimagnetic", "kind_of_order_is_decided_in_this_method": false}, "notes_on_the_results": {"notes": ["It isn't counted as a half-metal in HSE06: the minority spin has a gap of 0.23 eV, but the Fermi level lies at or beyond its upper edge.", "The remaining notes are on the crystal's structure and ground state.", "The crystal's relaxation began in space group R-3m with 14 atoms in the primitive cell, and didn't keep that symmetry.", "The magnetic order is undecided, since the runs disagree on how the lowest states rank.", "Against the structure on which the magnetic orders were first compared, the lowest one's relaxation strains the crystal by up to 5.1% and shifts atoms by up to 0.13 Å."]}, "run_times": {"this_property": ["HSE06 single point with band energies, 2 runs (14 atoms, 60 k-points, bands at 12 k-points, spin-polarised): 67 to 73 s each on 16 vCPUs (AMD EPYC).", "PBEsol+U single point, 6 runs (14 atoms, 2×2×2 k-mesh, spin-polarised): 8 to 12 s each on 4 vCPUs (AMD EPYC), summing to 61 s.", "PBEsol+U search for the lowest filling of the orbitals (14 atoms, 2×2×2 k-mesh, spin-polarised, light settings): 32 s on 4 vCPUs (AMD EPYC).", "Together these used 44 vCPU-minutes."]}}